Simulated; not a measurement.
{"material": "amorphous SiO₂/largely crystalline HfO₂ with an oxide layer of 75% Pa and 25% B", "family": "dipole layers between amorphous silica and largely crystalline hafnia", "design": {"dopant": "B", "codopant": "Pa", "share": 75}, "added_cations_1e14_per_cm2": {"B": 1.81, "Pa": 5.44}, "method": "Learned potentials made this structure. NEP89 quenched the two films, and PET-MAD relaxed them, and then, with every mass set to 25 u, melted the middle of the stack at 5000 K, held it at 3200 K for 4.5 ps, cooled it to 1400 K in 9 ps and then to 100 K, and relaxed it. r²SCAN at 500 eV (PAW, Γ point, dipole correction) then relaxed it for up to 12 steps, towards 0.12 eV/Å. Atoms tagged 0 stayed where the potentials put them, and those tagged 2 moved as one body. The undoped stacks' and crystalline oxides' values were calculated beforehand in the DFT code, with the same PAW files. A threshold shift is the vacuum step of a blank, which is the same stack with a layer of HfO₂, less this stack's.", "check_against_measurements": "This method missed its check: for six elements, differences between mean shifts were 0.32 V off, where 0.25 was allowed and predicting no change gives 0.44. That supports a large change's direction, and not its size. The other quantities are unchecked. No measured shift was compared for B. No measured shift was compared for Pa.", "limits": "There is no silicon channel, gate metal or fixed charge, and the layer was put at the interface by hand. The potentials have no explicit long-range electrostatics. PET-MAD's energies favour large dipoles more than r²SCAN's do, so it probably exaggerates differences between layers. The slab's free faces can set its gap. The melt's height is fixed by an assumed volume for each oxide, which the added thickness mostly repeats.", "note": "This is one small glass. Its step scatters from glass to glass by 0.6 to 1.2 V, depending on the layer, so only the mean of many is a prediction. A state's shares are as the DFT code divides it among the atoms, and another division would give other shares.", "zero_of_the_shifts": "The blank only adds HfO₂ to HfO₂, which should shift nothing, yet its vacuum step lies 0.26 ± 0.05 V from that of the stack with no layer, for an unknown cause. So the zero of these shifts is unsure by about that much, and those from the blank were mostly more negative than the measured ones. This layer's mean shift is negative from the blank and positive from the stack with no layer, so the calculation doesn't show which way it moves a threshold.", "threshold_shift_of_all_cells_V": {"mean": -0.244, "standard_error": 0.064, "cells": 126, "mean_from_the_stack_with_no_layer": 0.022}, "r2SCAN": {"vacuum_step_hafnia_less_silica_eV": -1.831, "slab_gap_eV": 2.7, "highest_filled_state_shares": {"O": 0.86, "Si": 0.0, "Hf": 0.02, "Pa": 0.12, "B": 0.0}, "lowest_empty_state_shares": {"O": 0.09, "Si": 0.0, "Hf": 0.0, "Pa": 0.91, "B": 0.0}, "threshold_shift_V": 0.171, "largest_force_left_eV_per_angstrom": 0.856, "dopants": {"B": {"effective_coordination_number": 3.0, "oxygen_bond_angstrom": 1.372, "share_of_its_oxygens_on_Si": 0.67, "share_of_its_oxygens_on_Hf": 0.17}, "Pa": {"effective_coordination_number": 4.74, "oxygen_bond_angstrom": 2.115, "share_of_its_oxygens_on_Si": 0.31, "share_of_its_oxygens_on_Hf": 0.42}}, "Si_O_Si_bridges": 41, "oxygens_on_one_Si": 14, "O_O_bonds": 0}, "structure_from_the_learned_potentials": {"cell_angstrom": [10.5, 10.5, 30.0], "elements": "O O O O O O Si O O O O Si O Si O O O O O O Si Si O O O Si O O Si Si O O Si O O O Si Si O O O Si O Si O Si O O O O O Si Si Si O O Si Si O Si O Si O Si O O O Si O O O Si O Hf Hf O O Hf O Hf Hf O O Hf O O Hf O O O O O Hf Hf Hf O O O O O O Hf O Hf O O O Hf O Hf O Hf Hf Hf O O Hf O O O O O O Hf O O O O O O O O Hf O O O Hf Hf O O Hf Hf O O O O O Pa O Pa O B O O O O O Pa O B O O Pa O Pa Pa O O O O", "tags": "01110010100100101010101110010100001011001011010001100111001001001101110112221122112222222111111122212222122211122111112121111222112112212122211111111111111111111111111111", "positions_angstrom": [[5.513, 0.102, 5.796], [9.995, 0.495, 10.103], [2.286, 7.087, 11.259], [5.987, 7.227, 10.887], [1.048, 9.253, 6.56], [4.401, 6.578, 8.684], [4.321, 3.658, 9.957], [0.268, 1.223, 5.755], [4.967, 2.524, 10.917], [9.171, 1.807, 7.741], [7.974, 6.078, 5.627], [8.454, 3.366, 12.111], [6.774, 4.021, 6.605], [9.333, 6.546, 8.368], [5.699, 1.015, 12.883], [2.059, 8.61, 8.873], [0.145, 0.568, 12.344], [5.366, 3.629, 8.687], [9.485, 6.677, 9.959], [2.837, 3.448, 9.246], [5.039, 7.771, 9.666], [8.251, 4.642, 6.405], [4.992, 4.48, 14.687], [9.9, 3.036, 12.87], [0.844, 3.615, 15.393], [6.03, 10.327, 8.81], [4.247, 4.987, 6.642], [6.3, 0.281, 10.325], [10.263, 1.562, 8.894], [2.353, 8.492, 10.446], [8.074, 7.434, 7.814], [4.642, 2.486, 6.388], [9.298, 1.867, 6.121], [9.106, 3.44, 5.683], [7.33, 7.676, 18.682], [2.879, 0.58, 6.295], [6.131, 1.498, 11.404], [3.194, 5.935, 12.015], [4.71, 0.629, 8.269], [7.489, 8.835, 5.7], [7.593, 2.303, 18.672], [4.408, 0.924, 6.679], [10.07, 6.096, 12.526], [1.05, 7.945, 16.069], [7.22, 0.104, 7.757], [5.773, 7.403, 12.535], [5.75, 8.758, 8.573], [9.016, 5.047, 7.795], [2.831, 7.26, 6.739], [1.653, 2.6, 11.491], [1.278, 9.533, 11.052], [1.318, 0.357, 6.675], [1.547, 7.996, 7.466], [1.482, 3.529, 10.163], [1.808, 6.496, 15.981], [0.964, 5.003, 10.571], [7.268, 7.373, 6.38], [4.265, 6.544, 7.062], [5.537, 8.965, 12.834], [5.257, 3.793, 7.074], [1.049, 0.831, 8.212], [5.504, 10.212, 13.84], [5.643, 7.14, 6.42], [7.098, 10.354, 6.145], [3.944, 4.903, 10.975], [3.962, 8.748, 10.438], [0.276, 7.023, 7.748], [0.689, 2.036, 12.68], [2.231, 5.244, 13.143], [0.2, 3.007, 9.365], [8.124, 0.929, 5.483], [9.984, 5.559, 11.014], [0.624, 7.601, 18.863], [0.425, 1.929, 24.086], [0.426, 7.184, 24.085], [5.678, 3.082, 24.508], [9.114, 10.054, 20.716], [3.387, 0.207, 16.486], [9.179, 8.334, 24.509], [9.176, 9.769, 22.981], [0.363, 0.942, 20.378], [9.187, 7.318, 20.422], [2.17, 8.331, 24.511], [7.425, 7.185, 24.09], [7.425, 0.68, 22.5], [3.925, 0.68, 22.498], [2.176, 4.518, 22.988], [5.676, 8.333, 24.517], [9.176, 5.891, 24.458], [9.017, 5.917, 15.165], [5.596, 10.041, 20.793], [2.266, 4.804, 20.703], [5.73, 3.62, 19.066], [9.187, 3.598, 19.301], [5.68, 8.801, 19.212], [5.74, 2.055, 20.509], [7.429, 3.406, 22.693], [3.926, 5.931, 22.503], [0.429, 5.922, 22.505], [3.678, 10.331, 18.677], [0.427, 3.397, 22.696], [3.925, 7.182, 24.089], [5.673, 0.642, 24.455], [2.174, 9.767, 22.979], [2.57, 4.207, 17.274], [0.425, 8.646, 22.686], [2.178, 5.889, 24.459], [5.677, 4.522, 22.984], [2.235, 1.767, 16.236], [3.877, 1.08, 20.35], [0.472, 10.134, 18.815], [5.675, 9.77, 22.985], [9.179, 4.52, 22.987], [3.994, 6.265, 20.418], [2.257, 7.348, 20.672], [2.077, 2.043, 20.622], [1.98, 3.514, 19.087], [9.167, 4.826, 20.915], [2.174, 3.079, 24.516], [7.628, 2.142, 11.469], [3.926, 3.405, 22.699], [5.265, 0.755, 16.931], [2.078, 9.035, 16.761], [2.2, 8.825, 19.193], [0.452, 8.048, 14.533], [9.174, 0.639, 24.453], [3.926, 8.653, 22.7], [0.425, 0.672, 22.501], [5.83, 6.35, 16.289], [9.13, 2.113, 20.713], [7.424, 5.932, 22.505], [7.539, 4.844, 18.915], [7.458, 6.219, 20.37], [9.176, 3.081, 24.513], [5.674, 5.891, 24.458], [2.169, 10.038, 20.829], [7.426, 1.936, 24.082], [0.47, 6.245, 20.388], [7.425, 8.653, 22.698], [2.174, 0.637, 24.452], [3.924, 1.932, 24.084], [7.431, 0.956, 20.384], [3.865, 2.633, 19.013], [0.303, 4.861, 18.94], [7.931, 2.786, 15.657], [5.708, 4.818, 20.868], [10.026, 7.911, 16.743], [8.634, 8.497, 14.753], [6.922, 6.892, 13.574], [0.49, 5.492, 14.358], [8.863, 4.389, 10.936], [1.545, 2.448, 15.258], [0.298, 2.349, 18.813], [6.777, 10.108, 14.871], [4.379, 6.634, 12.865], [4.432, 5.242, 18.768], [5.737, 7.385, 20.651], [7.238, 1.201, 16.618], [8.732, 10.034, 16.55], [0.297, 10.488, 11.116], [4.136, 10.263, 14.72], [1.57, 1.878, 14.008], [4.087, 5.257, 16.546], [8.772, 9.116, 13.062], [6.963, 4.943, 14.992], [9.226, 8.83, 18.629], [7.509, 4.068, 13.184], [3.963, 7.781, 18.807], [5.667, 3.689, 17.054], [7.204, 10.226, 18.74]]}, "structure_after_r2SCAN": {"cell_angstrom": [10.5, 10.5, 30.0], "elements": "O O O O O O Si O O O O Si O Si O O O O O O Si Si O O O Si O O Si Si O O Si O O O Si Si O O O Si O Si O Si O O O O O Si Si Si O O Si Si O Si O Si O Si O O O Si O O O Si O Hf Hf O O Hf O Hf Hf O O Hf O O Hf O O O O O Hf Hf Hf O O O O O O Hf O Hf O O O Hf O Hf O Hf Hf Hf O O Hf O O O O O O Hf O O O O O O O O Hf O O O Hf Hf O O Hf Hf O O O O O Pa O Pa O B O O O O O Pa O B O O Pa O Pa Pa O O O O", "tags": "01110010100100101010101110010100001011001011010001100111001001001101110112221122112222222111111122212222122211122111112121111222112112212122211111111111111111111111111111", "positions_angstrom": [[5.513, 0.102, 5.796], [10.014, 0.535, 10.137], [2.258, 7.087, 11.212], [6.006, 7.202, 10.787], [1.048, 9.253, 6.56], [4.401, 6.578, 8.684], [4.321, 3.654, 9.956], [0.268, 1.223, 5.755], [4.983, 2.535, 10.931], [9.171, 1.807, 7.741], [7.974, 6.078, 5.627], [8.433, 3.409, 12.077], [6.774, 4.021, 6.605], [9.333, 6.546, 8.368], [5.808, 1.024, 12.882], [2.059, 8.61, 8.873], [0.222, 0.599, 12.376], [5.366, 3.629, 8.687], [9.497, 6.713, 9.958], [2.837, 3.448, 9.246], [5.02, 7.779, 9.628], [8.251, 4.642, 6.405], [4.965, 4.774, 14.545], [9.885, 3.073, 12.825], [0.68, 3.65, 15.398], [6.03, 10.327, 8.81], [4.247, 4.987, 6.642], [6.301, 0.278, 10.325], [10.263, 1.562, 8.894], [2.351, 8.511, 10.439], [8.074, 7.434, 7.814], [4.642, 2.486, 6.388], [9.298, 1.867, 6.121], [9.106, 3.44, 5.683], [7.424, 7.962, 18.409], [2.879, 0.58, 6.295], [6.166, 1.511, 11.375], [3.188, 5.967, 11.974], [4.71, 0.629, 8.269], [7.489, 8.835, 5.7], [7.617, 2.595, 18.383], [4.408, 0.924, 6.679], [10.066, 6.15, 12.536], [1.051, 8.243, 15.787], [7.22, 0.104, 7.757], [5.79, 7.41, 12.395], [5.75, 8.758, 8.573], [9.016, 5.047, 7.795], [2.831, 7.26, 6.739], [1.665, 2.623, 11.46], [1.288, 9.552, 11.053], [1.318, 0.357, 6.675], [1.547, 7.996, 7.466], [1.472, 3.544, 10.136], [1.722, 6.746, 15.895], [0.951, 5.007, 10.589], [7.268, 7.373, 6.38], [4.265, 6.544, 7.062], [5.732, 8.975, 12.763], [5.257, 3.793, 7.074], [1.049, 0.831, 8.212], [5.711, 10.185, 13.806], [5.643, 7.14, 6.42], [7.098, 10.354, 6.145], [3.943, 4.911, 10.973], [3.967, 8.743, 10.449], [0.276, 7.023, 7.748], [0.698, 2.098, 12.651], [2.243, 5.302, 13.147], [0.195, 3.02, 9.338], [8.124, 0.929, 5.483], [9.986, 5.6, 11.016], [0.695, 7.886, 18.478], [0.54, 2.249, 23.746], [0.54, 7.504, 23.744], [5.793, 3.402, 24.167], [9.195, 10.37, 20.354], [3.567, 0.479, 16.289], [9.294, 8.653, 24.169], [9.291, 10.088, 22.64], [0.535, 1.312, 20.046], [9.302, 7.624, 20.086], [2.285, 8.651, 24.17], [7.54, 7.505, 23.749], [7.54, 0.999, 22.159], [4.04, 0.999, 22.157], [2.29, 4.838, 22.647], [5.791, 8.653, 24.176], [9.291, 6.211, 24.117], [9.078, 6.124, 15.036], [5.7, 10.317, 20.464], [2.306, 5.097, 20.426], [5.804, 3.888, 18.787], [9.324, 3.885, 18.94], [5.756, 9.024, 18.892], [5.838, 2.364, 20.26], [7.544, 3.726, 22.352], [4.04, 6.25, 22.162], [0.543, 6.242, 22.164], [3.899, 10.5, 18.298], [0.542, 3.716, 22.355], [4.04, 7.501, 23.748], [5.787, 0.961, 24.114], [2.289, 10.086, 22.639], [2.68, 4.436, 16.788], [0.54, 8.966, 22.346], [2.293, 6.209, 24.118], [5.792, 4.842, 22.643], [2.21, 1.885, 16.199], [4.015, 1.317, 20.026], [0.662, 10.407, 18.608], [5.79, 10.09, 22.645], [9.294, 4.84, 22.646], [4.042, 6.538, 20.102], [2.33, 7.648, 20.331], [2.267, 2.37, 20.282], [2.237, 3.845, 18.715], [9.316, 5.122, 20.554], [2.288, 3.398, 24.175], [7.66, 2.167, 11.405], [4.041, 3.724, 22.358], [5.405, 1.305, 16.442], [2.131, 9.298, 16.451], [2.291, 9.074, 18.849], [0.561, 8.092, 14.208], [9.289, 0.959, 24.113], [4.041, 8.973, 22.36], [0.54, 0.992, 22.161], [5.696, 6.812, 16.001], [9.244, 2.419, 20.349], [7.539, 6.252, 22.165], [7.662, 5.131, 18.602], [7.571, 6.527, 20.024], [9.291, 3.401, 24.172], [5.788, 6.211, 24.117], [2.394, 10.33, 20.481], [7.541, 2.255, 23.742], [0.564, 6.507, 20.031], [7.54, 8.973, 22.358], [2.289, 0.956, 24.111], [4.039, 2.251, 23.743], [7.524, 1.266, 20.055], [4.036, 2.751, 18.586], [0.443, 5.161, 18.554], [8.026, 3.133, 15.586], [5.812, 5.123, 20.495], [9.989, 8.454, 16.34], [8.743, 8.242, 14.116], [7.007, 6.826, 13.314], [0.547, 5.509, 14.371], [8.851, 4.453, 10.928], [1.485, 2.545, 15.247], [0.49, 2.685, 18.522], [7.055, 10.081, 14.784], [4.354, 6.765, 12.768], [4.171, 5.289, 18.57], [5.795, 7.65, 20.341], [7.424, 1.293, 16.427], [9.087, 10.789, 16.862], [0.313, 10.511, 11.139], [4.339, 10.174, 14.675], [1.597, 2.056, 13.978], [4.056, 5.764, 16.311], [8.832, 9.122, 12.55], [6.924, 4.924, 14.987], [9.355, 9.173, 18.376], [7.455, 4.093, 13.131], [4.051, 7.94, 18.442], [5.777, 4.272, 16.825], [7.205, 10.503, 18.415]]}, "run_times": ["melt and quench of 2 cells with the learned potential PET-MAD, 64 runs (170 atoms): 2,174 to 5,826 s each on 4 vCPUs (AMD EPYC, Intel Xeon).", "r²SCAN relaxation, 128 runs (170 atoms): 224 to 2,794 s each on 16 vCPUs (AMD EPYC, Intel Xeon).", "HSE06 single point, 4 runs (170 atoms): 547 to 1,471 s each on 16 vCPUs (AMD EPYC, Intel Xeon)."]}